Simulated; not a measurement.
{"series": "Ions by the loss of Et from GeEt3X, in the gas", "what_changes": "the ligand X", "about": "These values are gathered from the members' own records, and the series may have further members that aren't given here. A pair of members is compared in the methods that have both. The methods disagree on it if two put it in opposite orders, each by more than any stated margin, and it's otherwise too close to tell if one is within that margin. Signs are counted likewise. A percentage is null where the mean size is within the margin. Agreement between methods doesn't show that they're right.", "quantities": [{"quantity": "the threshold at 0 K of dissociative attachment, with the electron on what is lost, in eV", "methods_and_checks": ["A threshold is the least energy that an electron has to bring for the parts at rest, with no barrier or resonance calculated, and a negative one means that the step gives out energy. Single points in PySCF, in a triple-zeta basis with diffuse functions (quadruple zeta for CCSD(T)), on ωB97X-D3(BJ) structures, with a shared spin–orbit shift and, unless the value is vertical, zero-point energy. A member may never have been made. Each ion has the lowest form that any start reached. Other isomers weren't searched for, and may lie lower. Thresholds of attachment aren't checked against measurements."], "members": [{"member": "e⁻ + GeHEt3 → GeHEt2 + C2H5⁻ (X = H)", "ωB97M-V": 3.47, "PBE0-D3(BJ)": 3.5, "r²SCAN-D4": 3.37, "B2GP-PLYP-D3(BJ)": 3.55, "CCSD(T)": 3.52}, {"member": "e⁻ + GeEt4 → GeEt3 + C2H5⁻ (X = Et)", "ωB97M-V": 3.52, "PBE0-D3(BJ)": 3.53, "r²SCAN-D4": 3.4, "B2GP-PLYP-D3(BJ)": 3.59, "CCSD(T)": 3.57}, {"member": "e⁻ + GeEt3Cl → GeEt2Cl + C2H5⁻ (X = Cl)", "ωB97M-V": 3.49, "PBE0-D3(BJ)": 3.51, "r²SCAN-D4": 3.37, "B2GP-PLYP-D3(BJ)": 3.57}], "agreement": {"margin": 0.05, "all methods": {"on_each_member's_sign": {"agree": 3, "disagree": 0}, "on_each_pair's_order": {"agree": 0, "disagree": 0, "too_close_to_tell": 3}}, "PBE0-D3(BJ) against ωB97M-V": {"on_each_member's_sign": {"agree": 3, "disagree": 0}, "on_each_pair's_order": {"agree": 0, "disagree": 0, "too_close_to_tell": 3}, "mean_difference": 0.02, "mean_absolute_difference_as_percent_of_the_mean_size": 0.6, "mean_absolute_difference_in_changes_between_members_as_percent_of_their_mean_size": null}, "r²SCAN-D4 against ωB97M-V": {"on_each_member's_sign": {"agree": 3, "disagree": 0}, "on_each_pair's_order": {"agree": 0, "disagree": 0, "too_close_to_tell": 3}, "mean_difference": -0.113, "mean_absolute_difference_as_percent_of_the_mean_size": 3.2, "mean_absolute_difference_in_changes_between_members_as_percent_of_their_mean_size": null}, "B2GP-PLYP-D3(BJ) against ωB97M-V": {"on_each_member's_sign": {"agree": 3, "disagree": 0}, "on_each_pair's_order": {"agree": 0, "disagree": 0, "too_close_to_tell": 3}, "mean_difference": 0.0767, "mean_absolute_difference_as_percent_of_the_mean_size": 2.2, "mean_absolute_difference_in_changes_between_members_as_percent_of_their_mean_size": null}, "CCSD(T) against ωB97M-V": {"on_each_member's_sign": {"agree": 2, "disagree": 0}, "on_each_pair's_order": {"agree": 0, "disagree": 0, "too_close_to_tell": 1}, "mean_difference": 0.05, "mean_absolute_difference_as_percent_of_the_mean_size": 1.4, "mean_absolute_difference_in_changes_between_members_as_percent_of_their_mean_size": null}}}, {"quantity": "the threshold at 0 K of dissociative ionisation, in eV", "methods_and_checks": ["A threshold is the least energy that an electron has to bring for the parts at rest, with no barrier or resonance calculated, and a negative one means that the step gives out energy. Single points in PySCF, in a triple-zeta basis with diffuse functions (quadruple zeta for CCSD(T)), on ωB97X-D3(BJ) structures, with a shared spin–orbit shift and, unless the value is vertical, zero-point energy. A member may never have been made. Each ion has the lowest form that any start reached. Other isomers weren't searched for, and may lie lower. The check that follows covers only the members that are marked as within it. On 16 measured thresholds of dissociative ionisation (of halomethanes, three hydrides and three carbonyls), ωB97M-V is off by a mean of 0.25 eV (2.1%), which passes the limit of 3% that was set beforehand, as do its trends."], "members": [{"member": "e⁻ + GeHEt3 → GeHEt2⁺ + C2H5 + 2 e⁻ (X = H)", "ωB97M-V": 9.73, "PBE0-D3(BJ)": 9.64, "r²SCAN-D4": 9.57, "B2GP-PLYP-D3(BJ)": 9.73, "CCSD(T)": 9.9}, {"member": "e⁻ + GeEt4 → GeEt3⁺ + C2H5 + 2 e⁻ (X = Et)", "ωB97M-V": 9.29, "PBE0-D3(BJ)": 9.17, "r²SCAN-D4": 9.08, "B2GP-PLYP-D3(BJ)": 9.28, "CCSD(T)": 9.46}], "agreement": {"margin": 0.05, "all methods": {"on_each_member's_sign": {"agree": 2, "disagree": 0}, "on_each_pair's_order": {"agree": 1, "disagree": 0}}, "PBE0-D3(BJ) against ωB97M-V": {"on_each_member's_sign": {"agree": 2, "disagree": 0}, "on_each_pair's_order": {"agree": 1, "disagree": 0}, "mean_difference": -0.105, "mean_absolute_difference_as_percent_of_the_mean_size": 1.1, "mean_absolute_difference_in_changes_between_members_as_percent_of_their_mean_size": 6.8}, "r²SCAN-D4 against ωB97M-V": {"on_each_member's_sign": {"agree": 2, "disagree": 0}, "on_each_pair's_order": {"agree": 1, "disagree": 0}, "mean_difference": -0.185, "mean_absolute_difference_as_percent_of_the_mean_size": 1.9, "mean_absolute_difference_in_changes_between_members_as_percent_of_their_mean_size": 11.4}, "B2GP-PLYP-D3(BJ) against ωB97M-V": {"on_each_member's_sign": {"agree": 2, "disagree": 0}, "on_each_pair's_order": {"agree": 1, "disagree": 0}, "mean_difference": -0.005, "mean_absolute_difference_as_percent_of_the_mean_size": 0.1, "mean_absolute_difference_in_changes_between_members_as_percent_of_their_mean_size": 2.3}, "CCSD(T) against ωB97M-V": {"on_each_member's_sign": {"agree": 2, "disagree": 0}, "on_each_pair's_order": {"agree": 1, "disagree": 0}, "mean_difference": 0.17, "mean_absolute_difference_as_percent_of_the_mean_size": 1.8, "mean_absolute_difference_in_changes_between_members_as_percent_of_their_mean_size": 0.0}}}, {"quantity": "the threshold at 0 K of dissociative attachment, with the electron on what remains, in eV", "methods_and_checks": ["A threshold is the least energy that an electron has to bring for the parts at rest, with no barrier or resonance calculated, and a negative one means that the step gives out energy. Single points in PySCF, in a triple-zeta basis with diffuse functions (quadruple zeta for CCSD(T)), on ωB97X-D3(BJ) structures, with a shared spin–orbit shift and, unless the value is vertical, zero-point energy. A member may never have been made. Each ion has the lowest form that any start reached. Other isomers weren't searched for, and may lie lower. Thresholds of attachment aren't checked against measurements."], "members": [{"member": "e⁻ + GeHEt3 → GeHEt2⁻ + C2H5 (X = H)", "ωB97M-V": 1.87, "PBE0-D3(BJ)": 1.87, "r²SCAN-D4": 1.66, "B2GP-PLYP-D3(BJ)": 1.94, "CCSD(T)": 1.92}, {"member": "e⁻ + GeEt4 → GeEt3⁻ + C2H5 (X = Et)", "ωB97M-V": 1.95, "PBE0-D3(BJ)": 1.95, "r²SCAN-D4": 1.72, "B2GP-PLYP-D3(BJ)": 2.0, "CCSD(T)": 1.99}], "agreement": {"margin": 0.05, "all methods": {"on_each_member's_sign": {"agree": 2, "disagree": 0}, "on_each_pair's_order": {"agree": 1, "disagree": 0}}, "PBE0-D3(BJ) against ωB97M-V": {"on_each_member's_sign": {"agree": 2, "disagree": 0}, "on_each_pair's_order": {"agree": 1, "disagree": 0}, "mean_difference": 0.0, "mean_absolute_difference_as_percent_of_the_mean_size": 0.0, "mean_absolute_difference_in_changes_between_members_as_percent_of_their_mean_size": 0.0}, "r²SCAN-D4 against ωB97M-V": {"on_each_member's_sign": {"agree": 2, "disagree": 0}, "on_each_pair's_order": {"agree": 1, "disagree": 0}, "mean_difference": -0.22, "mean_absolute_difference_as_percent_of_the_mean_size": 11.5, "mean_absolute_difference_in_changes_between_members_as_percent_of_their_mean_size": 25.0}, "B2GP-PLYP-D3(BJ) against ωB97M-V": {"on_each_member's_sign": {"agree": 2, "disagree": 0}, "on_each_pair's_order": {"agree": 1, "disagree": 0}, "mean_difference": 0.06, "mean_absolute_difference_as_percent_of_the_mean_size": 3.1, "mean_absolute_difference_in_changes_between_members_as_percent_of_their_mean_size": 25.0}, "CCSD(T) against ωB97M-V": {"on_each_member's_sign": {"agree": 2, "disagree": 0}, "on_each_pair's_order": {"agree": 1, "disagree": 0}, "mean_difference": 0.045, "mean_absolute_difference_as_percent_of_the_mean_size": 2.4, "mean_absolute_difference_in_changes_between_members_as_percent_of_their_mean_size": 12.5}}}]}